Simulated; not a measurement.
{"formula": "UCoP2", "space_group": "P4/nmm", "property": "electric field gradients and quadrupole couplings", "method": {"name": "r²SCAN", "program": "dft", "known_error": "In our tests on 74 crystals, none a known magnet or with a U, 83 quadrupole couplings lay typically 10% from the measured ones, but small ones can be far off, and in four salts with nearly degenerate d orbitals Fe's Mössbauer splittings were mostly 1.6 to 3 times too large."}, "notes": ["The gradients are for atoms at rest. Vzz is the tensor's principal value of largest size. A coupling is the size of eQVzz/h, for the isotope's tabulated quadrupole moment Q (Stone, IAEA, INDC(NDS)-0833, 2021). A site's number counts its element's sites in the structure's order.", "Spin–orbit coupling is left out, which can move the gradients at and beside U. In our tests it moved some heavy elements' by next to nothing, and Bi's in Bi₂Se₃ by over half.", "The gradients are those of the magnetic state, whose order, uneven filling of the orbitals or slight distortion can give a site a gradient or an asymmetry that the structure's symmetry forbids. Where it makes a site's atoms differ, the largest is given. An NQR line leaves out the hyperfine field of that order, which would split it.", "The remaining notes are on the crystal's structure and ground state.", "r²SCAN puts the magnetic metals Cr, Fe and Co too low in energy beside many of their compounds, so one that has been made can seem unstable, most of all where that element is among its competing phases.", "A partly filled 5f shell has several states in r²SCAN, and a calculation can end in one that is up to 0.1 eV per atom above the lowest, with another gap and another ranking of the magnetic orders. In our tests, r²SCAN's volumes for metals with moments on uranium ran from 4% too small to 7% too large.", "DFT can miss strong correlation in the 5f bands of uranium, so the real states at the Fermi level may be quite different.", "r²SCAN can give a metal moments that are too large, or that the real one lacks, and can choose the wrong order."], "caution": "Some of these results are doubtful; see the notes after them.", "structure": {"origin_choice": 2, "cell": {"a": 3.642, "c": 9.704}, "sites": [["U", "2c", 0.25, 0.25, 0.2667], ["Co", "2a", 0.75, 0.25, 0], ["P", "2b", 0.75, 0.25, 0.5], ["P", "2c", 0.25, 0.25, 0.8696]], "relaxed_in": "r²SCAN", "starting_structure": "a calculated one from the Materials Project"}, "values": {"sites": {"U": {"Vzz_1e21_V_per_m2": null}, "Co": {"Vzz_1e21_V_per_m2": -0.75, "asymmetry": 0.0, "Vzz_axis": "along c", "isotope": "59Co", "quadrupole_coupling_size_MHz": 7.59, "highest_NQR_line_MHz": 1.63}, "P1": {"Vzz_1e21_V_per_m2": -12.2, "asymmetry": 0.0}, "P2": {"Vzz_1e21_V_per_m2": -1.0, "asymmetry": 0.0}}}, "ground_state": {"method": "r²SCAN", "program": "dft", "energy_above_hull_meV_per_atom": 75, "magnetic_order": "ferromagnetic"}, "notes_on_the_results": {"notes": ["In 10²¹ V/m², Vzz comes out as −12.9 (asymmetry 0.00) at U. That isn't given as a value, since the f shell may be partly filled, and this calculation can't be relied on for which of its orbitals are filled.", "By Löwdin's projections, Co's d orbitals hold 7.96 electrons, and dxy + dx²−y² − (dxz + dyz)/2 − dz² is −0.01, with z along the axis of Vzz. These counts move charge from anions to cations, so they compare only between sites with like neighbours, and to about 0.03 electron. A positive imbalance makes Vzz more positive, but uneven p orbitals, which aren't counted, often outweigh it.", "At P1 and P2, a coarser mesh of k-points may change the gradient by up to a quarter, or by 0.04 × 10²¹ V/m² where it is small.", "The remaining notes are on the crystal's structure and ground state.", "Another structure of this formula, one built by analogy with a form of UNiP₂, in space group Pmm2, lies 20 meV per atom below the crystal.", "The ground state's moments on uranium are the spins alone, without the orbital moments that spin–orbit coupling brings. The real moments on uranium, and their order, may be quite different, and in many such metals they vanish."]}, "run_times": {"this_property": ["r²SCAN single point with electric field gradients, 2 runs (8 atoms, spin-polarised): 47 s (1,568 k-points) and 92 s (2,904 k-points) on 16 vCPUs (AMD EPYC).", "r²SCAN single point (8 atoms, 784 k-points, spin-polarised): 98 s on 4 vCPUs (AMD EPYC).", "Together these used 44 vCPU-minutes."]}}